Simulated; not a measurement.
{"formula": "Li2Pb3ZrSe6", "space_group": "C2/m", "property": "orbital make-up of the electronic states", "method": {"name": "r²SCAN+rVV10, with Löwdin's projections of the states", "program": "our DFT code", "known_error": "In our tests on 61 crystals, our DFT code and VASP agreed within 0.05 eV on a centre and 1 point on a share nine times in ten, but another choice of orbitals often changes a share by 10 to 60% of itself, and typically moves a centre by 0.1 eV, or by 0.3 for an early metal's d and 0.7 for a metal's p."}, "notes": ["Our DFT code projects the states on free atoms' orbitals, made orthogonal by Löwdin's method, and our own script averages over energy, so counts and shares are approximate.", "A shell's centre is the mean energy of the middle 80% of its filled states, over all its element's atoms, and its marks are the means around their 10% and 90% points. Its count includes its share of the bonds, so a formally empty shell has one too.", "Energies are from the valence-band top, and states are counted down to −17 eV. A shell may have gaps between its marks, so its centre is a mean and needn't be a level. Weight in a distant band can pull a mark far out, and the centre too.", "The shares of the highest filled and the lowest empty state are means over any states that are degenerate with them. Those within 0.3 eV can differ, since a flatter band nearby can outweigh that state.", "The rest of the states lies in shells that aren't named, such as most elements' outer s, or in no orbital, as between the atoms. Most metals' empty p shells aren't projected on, so their neighbours' counts and shares take in part of that weight.", "These states are calculated without spin–orbit coupling, which would split Pb 6p and Se 4p.", "The remaining notes are on the crystal's structure and ground state.", "Without spin–orbit coupling, the gap in r²SCAN+rVV10 of a compound of Pb, Bi or Po can be far wider than the real one, as it is in PbTe and Bi₂Te₃.", "With spin–orbit coupling a gap in r²SCAN+rVV10 is usually too narrow, so it needn't be nearer the real one than the gap without."], "structure": {"cell": {"a": 7.101, "b": 12.276, "c": 7.224, "beta": 108.5}, "sites": [["Li", "4g", 0, 0.1728, 0], ["Pb", "2c", 0, 0, 0.5], ["Pb", "4h", 0, 0.3338, 0.5], ["Zr", "2b", 0, 0.5, 0], ["Se", "4i", 0.2583, 0, 0.229], ["Se", "8j", 0.2334, 0.3416, 0.2151]], "relaxed_in": "r²SCAN+rVV10", "starting_structure": "a calculated one from the Alexandria database"}, "values": {"filled_shells": {"Pb 6s": {"electrons_per_atom": 1.9, "centre_eV": -7.83, "lower_mark_eV": -9.9, "upper_mark_eV": -1.9}, "Pb 6p": {"electrons_per_atom": 1.6, "centre_eV": null, "lower_mark_eV": null, "upper_mark_eV": -2.2}, "Zr 4d": {"electrons_per_atom": 2.6, "centre_eV": null, "lower_mark_eV": null, "upper_mark_eV": -1.7}, "Se 4p": {"electrons_per_atom": 4.7, "centre_eV": -2.93, "lower_mark_eV": -5.1, "upper_mark_eV": -1.4}}, "shares_within_0.3_eV_of_the_valence_band_top_percent": {"Se 4p": 74, "Pb 6s": 18, "Pb 6p": 3, "Zr 4d": 3, "the rest": 3}, "shares_within_0.3_eV_of_the_conduction_band_bottom_percent": {"Zr 4d": 71, "Se 4p": 10, "Pb 6p": 10, "the rest": 9}, "shares_of_the_highest_filled_state_percent": {"Se 4p": 78, "Pb 6s": 19, "the rest": 2}, "shares_of_the_lowest_empty_state_percent": {"Zr 4d": 79, "Pb 6p": 8, "Se 4p": 6, "the rest": 8}}, "ground_state": {"method": "r²SCAN+rVV10", "program": "our DFT code", "energy_above_hull_meV_per_atom": 45, "magnetic_order": "none"}, "notes_on_the_results": {"notes": ["Part of Pb 6p lies far down, among the s bands, which pull its lower mark down to −13.2 eV, and can pull its centre too, which comes out at −4.79 eV, so neither is given as a value.", "Part of Zr 4d lies far down, among the s bands, which pull its lower mark down to −9.7 eV, and can pull its centre too, which comes out at −3.59 eV, so neither is given as a value."]}, "run_times": {"this_property": ["Our DFT code, r²SCAN+rVV10 single point with density of states (12 atoms, 100 k-points, 800-point k-mesh for the density of states): 64 s on 16 vCPUs (Intel Xeon)."]}}